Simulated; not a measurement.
{"molecule": "GeMe(NMe2)", "what": "The cross section and rate for the ionisation of (dimethylamido)(methyl)germanium by electrons, with its polarisability, in the gas", "formula": "C3H9GeN", "ligands": {"Me": "methyl", "NMe2": "dimethylamido"}, "about": "Each species is calculated as one molecule in vacuum, in its lowest form found. Molecules are chosen to fill series, and some have never been made.", "series": ["The ions of MMe(NMe2), in the gas", "The ions of Ge(NMe2)X, in the gas", "The ions of GeMeX, in the gas", "The ions of GeMeₙ(NMe2), in the gas", "The ions of GeMe₂₋ₙ(NMe2)ₙ, in the gas"], "method": {"structure": "The lowest form found of the neutral, a singlet, from starts that the learned potential OrbMol-v2 proposed. It was relaxed in ωB97X-D3(BJ), in PySCF.", "cross_section": "The binary-encounter-Bethe (BEB) model of Kim and Rudd (Phys. Rev. A 50, 3954), a formula with no fitted constant, on the binding and kinetic energies of Hartree–Fock orbitals from PySCF 2.15.1. Those are in def2-TZVP. The level with the largest share (96%) of the orbital that ωB97X-D3(BJ)'s ion lacks is moved to ωB97M-V's vertical ionisation energy, as is any that lies above that, and the others keep Hartree–Fock's energies, which are often too deep. The rates depend strongly on those levels, so they're rougher than the peak. It's the total over all the ions that a collision gives, but leaves out excitation followed by autoionisation. Orbitals of like energies are listed together. Atoms beyond Ne have that basis uncontracted, and SBKJC core potentials, after Huo and Kim (Chem. Phys. Lett. 319, 576). Ionisation from those cores is left out.", "on_G₀W₀'s_levels": "The same sum, on ωB97X-D3(BJ)'s orbitals in that basis, with their binding energies from PySCF's G₀W₀ (density-fitted, by analytic continuation), and with no level moved. Each estimates a band of the photoelectron spectrum, without spin–orbit coupling, though beyond about 20 eV a real band often breaks up into satellites. Levels that DFT puts deeper than 40 eV only keep DFT's energies, and are marked so. A level's make-up is Löwdin's, in the free atoms' orbitals.", "dipole_and_polarisability": "ωB97M-V without its VV10 term, in PySCF, with all electrons in x2c-TZVPPall and diffuse functions. The polarisability is the electronic part alone, from the dipole in small static fields."}, "checks_against_measurements": ["On 13 measured peak cross sections of main-group molecules (etchants, CO2 and halides of Si, Ga, Ge and Sn), BEB on Hartree–Fock's levels is off by a mean of 1.54 Å² (20.6%), and it misses the limits that were set beforehand (20% in values, 50% in their differences, and 85% of those with the right sign). Its mean signed error is -9.8%, and its largest is 3.71 Å². Its differences between related molecules are 38% off, and 10 of the 11 that are clearly not zero have the right sign. On those 13, BEB on G₀W₀'s levels is off by 22.7%, and misses the limits too. On 7 more (alcohols, oxides of nitrogen and C2H2), which are too few to judge, the two are off by 12.5% and 20.6%, or 16.1% and 19.5% with a rough value for SiMe4.", "The rates, and the cross sections away from the peak, aren't checked.", "On 240 measured photoelectron bands up to 20 eV, of 50 small closed-shell molecules with no metal (matched in order), G₀W₀ is off by a mean of 0.24 eV (1.6%) and at most 1.0 eV, which passes the limit of 3% that was set beforehand. On 58 measured first bands of closed shells, many with heavy atoms, G₀W₀ is off by a mean of 0.15 eV (1.3%) and at most 0.5 eV, which passes the limit of 3% that was set beforehand. Radicals' aren't checked.", "On 16 measured polarisabilities (of hydrides, halides, three metallocenes and OsO4), ωB97M-V is off by a mean of 0.31 Å³ (3.6%), which passes the limit of 6% that was set beforehand, as do its trends. It had no case like this one, so this counts as unchecked."], "vertical_ionisation_energy_eV": {"ωB97M-V": 8.25, "PBE0-D3(BJ)": 8.12, "r²SCAN-D4": 8.07, "B2GP-PLYP-D3(BJ)": 8.17, "CCSD(T)": 8.27}, "Hartree–Fock_orbitals_[binding_eV,kinetic_eV,electrons]": [[8.5, 19.1, 2, "moved to the ionisation energy"], [9.6, 37.6, 2], [12.0, 33.6, 2], [13.8, 32.6, 2], [14.6, 26.7, 6], [15.5, 22.4, 2], [16.4, 33.2, 2], [16.8, 25.9, 2], [18.3, 27.3, 2], [22.9, 36.9, 2], [25.2, 31.7, 2], [25.8, 36.1, 2], [32.4, 46.3, 2], [305.6, 436.0, 6], [423.1, 601.9, 2]], "BEB_cross_section_Å²": {"10 eV": 0.549, "12 eV": 1.36, "15 eV": 2.73, "20 eV": 5.9, "30 eV": 10.4, "50 eV": 13.9, "70 eV": 14.4, "100 eV": 13.8, "200 eV": 10.7, "500 eV": 6.19, "1000 eV": 3.72}, "its_peak": {"eV": 69, "Å²": 14.5}, "BEB_rate_coefficient_for_Maxwellian_electrons_m³_per_s": {"kT = 2 eV": {"value": 6.9e-16, "with_the_methods'_highest_and_lowest_ionisation_energies": [6.9e-16, 7.6e-16]}, "kT = 3 eV": {"value": 4.3e-15, "with_the_methods'_highest_and_lowest_ionisation_energies": [4.3e-15, 4.6e-15]}, "kT = 5 eV": {"value": 2.3e-14, "with_the_methods'_highest_and_lowest_ionisation_energies": [2.3e-14, 2.4e-14]}, "kT = 10 eV": {"value": 1.1e-13, "with_the_methods'_highest_and_lowest_ionisation_energies": [1.1e-13, 1.1e-13]}}, "on_G₀W₀'s_levels": {"G₀W₀_levels_[binding_eV,kinetic_eV,electrons,make-up]": [[8.4, 20.8, 2, "45% Ge 4p, 25% Ge 4s"], [8.9, 37.8, 2, "64% N 2p"], [11.3, 35.1, 2, "38% C 2p, 28% N 2p"], [13.1, 32.8, 2, "55% C 2p, 36% H 1s"], [13.8, 27.3, 6, "58% C 2p, 36% H 1s"], [14.6, 22.4, 2, "50% C 2p, 23% H 1s"], [15.3, 34.3, 2, "48% C 2p, 28% N 2p"], [15.6, 26.2, 2, "52% C 2p, 25% H 1s"], [16.8, 27.7, 2, "33% C 2p, 27% N 2p"], [20.4, 37.6, 2, "29% H 1s, 24% C 2s"], [22.0, 31.9, 2, "49% C 2s, 35% H 1s"], [22.9, 37.4, 2, "47% C 2s, 31% H 1s"], [27.6, 47.0, 2, "45% N 2s, 24% C 2s"], [279.7, 435.5, 6, "99% C 1s", "DFT's"], [392.1, 601.4, 2, "100% N 1s", "DFT's"]], "BEB_cross_section_Å²": {"10 eV": 0.598, "12 eV": 1.49, "15 eV": 3.17, "20 eV": 6.81, "30 eV": 11.8, "50 eV": 15.4, "70 eV": 15.9, "100 eV": 15.2, "200 eV": 11.7, "500 eV": 6.7, "1000 eV": 4.02}, "its_peak": {"eV": 67, "Å²": 15.9}, "BEB_rate_coefficient_for_Maxwellian_electrons_m³_per_s": {"kT = 2 eV": 7.6e-16, "kT = 3 eV": 4.8e-15, "kT = 5 eV": 2.7e-14, "kT = 10 eV": 1.2e-13}, "agreement": "Its first level, at 8.40 eV, is 2% above ωB97M-V's vertical ionisation energy. Its peak is 10% above that on Hartree–Fock's levels, and its rate at kT = 3 eV is 12% above theirs."}, "in_ωB97M-V": {"dipole_moment_D": 1.23, "mean_polarisability_Å³": 12.7}, "atoms_in_ωB97X-D3(BJ)_Å": "Ge 0.000 0.000 0.000; C -1.580 1.099 0.527; H -2.506 0.499 0.540; H -1.450 1.543 1.528; H -1.714 1.918 -0.196; C 0.992 -2.274 1.351; N -0.028 -1.238 1.340; C -0.948 -1.362 2.454; H 1.669 -2.147 0.492; H 1.596 -2.234 2.276; H 0.542 -3.282 1.289; H -1.709 -0.573 2.429; H -0.413 -1.293 3.420; H -1.465 -2.340 2.434", "run_times": ["ωB97X-D3(BJ) relaxations of a neutral species, with its vibrations, and its single points in four functionals and with spin–orbit coupling, and its ions at that structure, its Hartree–Fock orbitals and its dipole in small fields, in PySCF (14 atoms): 679 s on 4 vCPUs (AMD EPYC).", "ωB97X-D3(BJ) single points of a neutral and its cation, with the neutral's Hartree–Fock orbitals and G0W0 levels, in PySCF (14 atoms): 83 s on 4 vCPUs (Intel Xeon)."]}